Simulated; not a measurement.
{"formula": "Ca2Mg3Au9", "space_group": "C222", "property": "orbital make-up of the electronic states", "method": {"name": "r²SCAN, with Löwdin's projections of the states", "program": "our DFT code", "known_error": "In our tests on 61 crystals, our DFT code and VASP agreed within 0.05 eV on a centre and 1 point on a share nine times in ten, but another choice of orbitals often changes a share by 10 to 60% of itself, and typically moves a centre by 0.1 eV, or by 0.3 for an early metal's d and 0.7 for a metal's p."}, "notes": ["Our DFT code projects the states on free atoms' orbitals, made orthogonal by Löwdin's method, and our own script averages over energy, so counts and shares are approximate.", "A shell's centre is the mean energy of the middle 80% of its filled states, over all its element's atoms, and its marks are the means around their 10% and 90% points. Its count includes its share of the bonds, so a formally empty shell has one too.", "Energies are from the Fermi level, and states are counted down to −12 eV. A shell may have gaps between its marks, so its centre is a mean and needn't be a level. Weight in a distant band can pull a mark far out, and the centre too.", "Densities of states are of both spins, and are converged to about 5%, except beside narrow peaks and in dips. Those at the Fermi level are averaged over about 0.1 eV, so beside a steep edge they take in its tail.", "The empty d shell of Ca is projected on for the shares, and not for the counts.", "The d shell of Ca is wide enough to take in part of the neighbours' states, so its weight at the Fermi level can be too high.", "These states are calculated without spin–orbit coupling, which would split Au 5d."], "caution": "Some of these results are doubtful; see the notes after them.", "structure": {"cell": {"a": 5.486, "b": 9.955, "c": 9.975}, "sites": [["Ca", "4k", 0.25, 0.25, 0.746], ["Mg", "2a", 0, 0, 0], ["Mg", "2b", 0, 0.5, 0], ["Mg", "2c", 0.5, 0, 0.5], ["Au", "2d", 0, 0, 0.5], ["Au", "4k", 0.25, 0.25, 0.0457], ["Au", "4k", 0.25, 0.25, 0.4455], ["Au", "8l", 0.2484, 0.45, 0.2444]], "relaxed_in": "r²SCAN", "starting_structure": "a calculated one, made by putting other elements into a structure from the Materials Project or the Crystallography Open Database and relaxing it with the learned potential PET-OMat"}, "values": {"filled_shells": {"Au 5d": {"electrons_per_atom": 9.8, "centre_eV": -4.62, "lower_mark_eV": -6.0, "upper_mark_eV": -3.0}}, "states_at_the_fermi_level_per_eV_per_atom": 0.25, "mean_states_per_eV_per_atom_in_ranges_from_the_fermi_level": {"−1.5 to 0 eV": 0.29, "−0.3 to 0 eV": 0.27, "0 to 0.3 eV": 0.24, "0 to 1.5 eV": 0.33}, "shares_at_the_fermi_level_percent": {"Ca 3d": 15, "Au 5d": 12, "the rest": 73}, "states_at_the_fermi_level_per_eV_per_atom_of_its_element": {"Ca 3d": 0.25, "Au 5d": 0.045}}, "ground_state": {"method": "r²SCAN", "program": "our DFT code", "energy_above_hull_meV_per_atom": 0, "magnetic_order": "none"}, "notes_on_the_results": {"notes": ["Within 1.5 eV of the Fermi level the density of states, per eV and atom and averaged over about 0.1 eV, is highest (0.41) at +0.55 eV. Within 1.5 eV of the Fermi level it is lowest (0.23) at +0.10 eV.", "The rest of the states lies in shells that aren't named, such as most elements' outer s, or in no orbital, as between the atoms. At the Fermi level it is so large that the named shells are a poor description. Most metals' empty p shells aren't projected on, so their neighbours' counts and shares take in part of that weight."]}, "run_times": {"this_property": ["Our DFT code, r²SCAN single point with density of states, 2 runs (14 atoms, 256 k-points, 1,372-point k-mesh for the density of states): 63 to 73 s each on 16 vCPUs (AMD EPYC).", "Of these, the runs added for the analysis of the shells (methods run: r²SCAN) used 19 vCPU-minutes.", "Of these, the runs added for the analysis of the Fermi level (methods run: r²SCAN) used 17 vCPU-minutes.", "A calculation may also rest on runs that weren't added for it."]}}